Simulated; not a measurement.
{"formula": "Ba3AgZn3", "space_group": "C2/m", "property": "plasma frequency and Fermi velocity", "method": {"name": "r²SCAN", "program": "The DFT code and BoltzTraP2 26.3.1", "known_error": "In our tests on 28 metals, its plasma frequencies missed the measured ones by 13% in the median and were mostly too high, most of all in the magnets Fe and FeSn, at 1.7 and 2.6 times the measured."}, "notes": ["BoltzTraP2 interpolated the bands from 2998 irreducible k-points. The sums over the Fermi surface are at 300 K, without spin–orbit coupling. The plasma frequency is Drude's, unscreened. All electrons are taken to have one mean free path λ, which isn't calculated. Correlations that make electrons heavier are left out."], "structure": {"cell": {"a": 11.914, "b": 4.802, "c": 16.812, "beta": 108.54}, "sites": [["Ba", "4i", 0.0447, 0, 0.2703], ["Ba", "4i", 0.1799, 0, 0.5777], ["Ba", "4i", 0.3181, 0, 0.9], ["Ag", "4i", 0.4023, 0, 0.123], ["Zn", "4i", 0.0512, 0, 0.9426], ["Zn", "4i", 0.3446, 0, 0.2702], ["Zn", "4i", 0.4824, 0, 0.5753]], "relaxed_in": "r²SCAN", "starting_structure": "a calculated one from the Alexandria database"}, "values": {"plasma_frequency_eV": 2.38, "rms_fermi_velocity_1e5_m_per_s": 2.85, "resistivity_times_mean_free_path_1e-16_ohm_m2": 26.4, "lowest_plasma_frequency_eV": 1.69, "highest_plasma_frequency_eV": 2.77, "resistivity_times_mean_free_path_along_best_axis_1e-16_ohm_m2": 20.7, "resistivity_times_mean_free_path_along_worst_axis_1e-16_ohm_m2": 45.4}, "ground_state": {"method": "r²SCAN", "program": "dft", "energy_above_hull_meV_per_atom": 36, "magnetic_order": "none"}, "notes_on_the_results": {"notes": ["The plasma frequency is 2.77 eV along b, 2.56 at 2° from the normal to the ab plane and 1.69 at 2° from a, with a root mean square of 2.38. On their own k-mesh, these sums have 0.87 states per eV and atom at the Fermi level.", "The resistivity times λ is 20.7 × 10⁻¹⁶ Ω m² along b, 23.2 at 5° from the normal to the ab plane and 45.4 at 5° from a, with a harmonic mean of 26.4."]}, "run_times": {"this_property": ["r²SCAN single point with band energies, 10 runs (14 atoms, 120 k-points): from 18 s (bands at 58 k-points) to 2.0 min (bands at 1,499 k-points) on 16 vCPUs (AMD EPYC), summing to 10 min.", "BoltzTraP2, band interpolation and Boltzmann transport, 5 runs (14 atoms, 9 bands): from 3 s (58 irreducible k-points) to 56 s (2,998 irreducible k-points) on 4 vCPUs (AMD EPYC), summing to 72 s.", "Together these used 2.9 vCPU-hours."]}}